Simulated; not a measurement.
{"formula": "RhPt5Zn4", "space_group": "P4/mmm", "property": "orbital make-up of the electronic states", "method": {"name": "r²SCAN, with Löwdin's projections of the states", "program": "our DFT code", "known_error": "In our tests on 61 crystals, our DFT code and VASP agreed within 0.05 eV on a centre and 1 point on a share nine times in ten, but another choice of orbitals often changes a share by 10 to 60% of itself, and typically moves a centre by 0.1 eV, or by 0.3 for an early metal's d and 0.7 for a metal's p."}, "notes": ["Our DFT code projects the states on free atoms' orbitals, made orthogonal by Löwdin's method, and our own script averages over energy, so counts and shares are approximate.", "A shell's centre is the mean energy of the middle 80% of its filled states, over all its element's atoms, and its marks are the means around their 10% and 90% points. Its count includes its share of the bonds, so a formally empty shell has one too.", "In our tests against measurement (in arXiv:1505.05245 and arXiv:2007.11150), r²SCAN put the d states of Zn and Cd 1.6 to 3.2 eV too high.", "Energies are from the Fermi level, and states are counted down to −12 eV, or −17 for Zn 3d. A shell may have gaps between its marks, so its centre is a mean and needn't be a level. Weight in a distant band can pull a mark far out, and the centre too.", "Densities of states are of both spins, and are converged to about 5%, except beside narrow peaks and in dips. Those at the Fermi level are averaged over about 0.1 eV, so beside a steep edge they take in its tail.", "The rest of the states lies in shells that aren't named, such as most elements' outer s, or in no orbital, as between the atoms. Most metals' empty p shells aren't projected on, so their neighbours' counts and shares take in part of that weight.", "These states are calculated without spin–orbit coupling, which would split Pt 5d.", "The remaining notes are on the crystal's structure and ground state.", "The magnetic orders were compared without spin–orbit coupling, which is strong on Rh, and can change which is lowest.", "r²SCAN can give a metal moments that are too large, or that the real one lacks, and can choose the wrong order."], "values": {"filled_shells": {"Rh 4d": {"electrons_per_atom": 8.2, "centre_eV": -2.73, "lower_mark_eV": -5.4, "upper_mark_eV": -0.6}, "Pt 5d": {"electrons_per_atom": 9.2, "centre_eV": -3.42, "lower_mark_eV": -6.1, "upper_mark_eV": -1.4}, "Zn 3d": {"electrons_per_atom": 10.0, "centre_eV": -7.4, "lower_mark_eV": -7.9, "upper_mark_eV": -6.2}}, "states_at_the_fermi_level_per_eV_per_atom": 0.36, "mean_states_per_eV_per_atom_in_ranges_from_the_fermi_level": {"−1.5 to 0 eV": 0.59, "−0.3 to 0 eV": 0.36, "0 to 0.3 eV": 0.38, "0 to 1.5 eV": 0.33}, "shares_at_the_fermi_level_percent": {"Pt 5d": 38, "Rh 4d": 31, "Zn 3d": 1, "the rest": 30}, "states_at_the_fermi_level_per_eV_per_atom_of_its_element": {"Rh 4d": 1.14, "Pt 5d": 0.28, "Zn 3d": 0.009}}, "structure": {"cell": {"a": 2.814, "c": 18.026}, "sites": [["Rh", "1a", 0, 0, 0], ["Pt", "1d", 0.5, 0.5, 0.5], ["Pt", "2h", 0.5, 0.5, 0.1062], ["Pt", "2h", 0.5, 0.5, 0.3035], ["Zn", "2g", 0, 0, 0.2044], ["Zn", "2g", 0, 0, 0.4016]], "relaxed_in": "r²SCAN", "starting_structure": "a calculated one from the Alexandria database"}, "ground_state": {"method": "r²SCAN", "program": "our DFT code", "energy_above_hull_meV_per_atom": 20, "magnetic_order": "ferromagnetic"}, "notes_on_the_results": {"notes": ["Within 1.5 eV of the Fermi level the density of states, per eV and atom and averaged over about 0.1 eV, is highest (0.86) at the lower end of that range. Within 1.5 eV of the Fermi level it is lowest (0.25) at +1.05 eV."]}, "run_times": {"this_property": ["Our DFT code, r²SCAN single point with density of states (10 atoms, 507 k-points, 2,116-point k-mesh for the density of states, spin-polarised): 39 s on 16 vCPUs (AMD EPYC)."]}}